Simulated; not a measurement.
{"formula": "HgIn4As4Se", "space_group": "R3m", "property": "lattice thermal conductivity", "of": {"temperature_K": 600}, "method": {"name": "the phonons' Boltzmann equation with three-phonon, four-phonon and isotope scattering but none by electrons, and wave-like tunnelling between branches, on forces from r²SCAN+rVV10", "program": "The DFT code, phono3py 4.13 and FourPhonon 1.3, with our own scripts for the force constants", "known_error": "In our test of r²SCAN near 300 K on 7 crystals with such strongly damped phonons, it was typically a factor of 1.4 from the measured value, and mostly too low. None of those was a metal or a magnet, or held hydrogen."}, "notes": ["The crystal is taken as perfectly ordered, and any mixing of its elements on one kind of site, as in a solid solution, would usually lower the conductivity, and greatly if their masses differ widely.", "The conductivity is a mean over directions, for the perfect lattice as it is at 0 K, whether or not that survives to this temperature.", "The force constants were fitted to the forces in 142 randomly displaced supercells, without the long-range forces of Born charges, which need a gap.", "The strongest bonds set the cubic forces' share, which says little of a loosely held atom.", "The carriers' medians are weighted by the heat that each mode carries, and that of the free path needn't be the product of the other two. These medians follow whichever modes still carry the heat, so more scattering can raise them.", "The carriers' speed along a direction is only its part that way, and the figures that name no direction are of the mean.", "Branches are counted from the lowest at each wavevector.", "The phonons' mesh has 867 wavevectors, and a listed mode's share of the heat is that of all its equivalent wavevectors together. The modes nearest Γ also stand for the longer waves that the mesh misses, so their shares, and those of the lowest frequencies, depend on the mesh. The four-phonon rates are sampled at random, so the lifetime and share of a mode that is scattered mostly that way can be far off.", "Tunnelling between branches is in the conductivity, and is left out of the shares of the heat and of the medians.", "The grains' walls are taken to scatter every phonon. The values by axis within one grain have the bulk crystal's tunnelling.", "The heat capacity and the diffusivity too are the vibrations' alone.", "The supercells' electrons are smeared by 0.2 eV, which weakens any anomaly that comes from the Fermi surface.", "Wavevectors q are in the reciprocal axes of the conventional cell.", "The values leave out spin–orbit coupling."], "caution": "Some of these results are doubtful; see the notes after them.", "structure": {"cell": {"a": 4.304, "c": 52.931}, "sites": [["Hg", "3a", 0, 0, 0], ["In", "3a", 0, 0, 0.1972], ["In", "3a", 0, 0, 0.3978], ["In", "3a", 0, 0, 0.5965], ["In", "3a", 0, 0, 0.7975], ["As", "3a", 0, 0, 0.0483], ["As", "3a", 0, 0, 0.2471], ["As", "3a", 0, 0, 0.4477], ["As", "3a", 0, 0, 0.8474], ["Se", "3a", 0, 0, 0.6458]], "relaxed_in": "r²SCAN+rVV10", "starting_structure": "a calculated one, made by putting other elements into a structure from the Materials Project or the Crystallography Open Database and relaxing it with the learned potential PET-OMat"}, "values": {"conductivity_W_per_m_K": 1.2, "conductivity_by_axis_W_per_m_K": {"a": 1.5, "b": 1.5, "c": 0.57}, "isotopically_pure_conductivity_W_per_m_K": 1.2, "conductivity_in_100_nm_grains_W_per_m_K": 1.0, "conductivity_by_axis_within_one_100_nm_grain_W_per_m_K": {"a": 1.3, "b": 1.3, "c": 0.48}, "frequency_below_which_heat_is_carried_in_100_nm_grains_cm-1": {"50%": 53, "90%": 114}, "percent_of_heat_by_the_lowest_three_branches_in_100_nm_grains": 12, "lattice_thermal_diffusivity_mm2_per_s": 0.82, "isochoric_heat_capacity_MJ_per_m3_K": 1.45, "heat_carriers": {"median_free_path_nm": 9.0, "median_speed_km_per_s": 1.6, "median_lifetime_ps": 5.9, "percent_of_heat_capacity_that_carries_half_the_heat": 3.2}, "heat_carriers_along_the_best_direction": {"median_speed_km_per_s": 1.4, "median_lifetime_ps": 5.7, "percent_of_heat_capacity_that_carries_half_the_heat": 2.2}, "heat_carriers_along_the_worst_direction": {"median_speed_km_per_s": 1.6, "median_lifetime_ps": 6.8, "percent_of_heat_capacity_that_carries_half_the_heat": 0.2}, "frequency_below_which_heat_is_carried_cm-1": {"50%": 52, "90%": 106}, "percent_of_heat_by_frequency_cm-1": {"0 to 20": 12, "20 to 40": 16, "40 to 60": 40, "60 to 80": 16, "80 to 100": 5, "100 to 120": 4, "120 to 140": 4, "over 140": 4}, "percent_of_heat_by_branch": {"1": 5, "2": 8, "3": 2, "4": 8, "5": 11, "6": 5, "7 to 30": 62}, "modes_that_carry_the_most_heat": [{"branch": 2, "at": "q = (1/17, 0, 0)", "equivalent_wavevectors": 6, "frequency_cm-1": 10, "speed_km_per_s": 1.9, "lifetime_ps": 51, "percent_of_heat": 2.9}, {"branch": 1, "at": "q = (1/17, 0, 0)", "equivalent_wavevectors": 6, "frequency_cm-1": 9, "speed_km_per_s": 1.9, "lifetime_ps": 52, "percent_of_heat": 2.9}, {"branch": 8, "at": "q = (1/17, 1/17, 1)", "equivalent_wavevectors": 12, "frequency_cm-1": 44, "speed_km_per_s": 3.2, "lifetime_ps": 8.9, "percent_of_heat": 2.2}, {"branch": 7, "at": "q = (0, 1/17, 1)", "equivalent_wavevectors": 6, "frequency_cm-1": 34, "speed_km_per_s": 3.4, "lifetime_ps": 12, "percent_of_heat": 2.2}, {"branch": 2, "at": "q = (2/17, 0, 0)", "equivalent_wavevectors": 6, "frequency_cm-1": 18, "speed_km_per_s": 1.9, "lifetime_ps": 38, "percent_of_heat": 1.6}, {"branch": 9, "at": "q = (2/17, 0, 1)", "equivalent_wavevectors": 6, "frequency_cm-1": 47, "speed_km_per_s": 3.4, "lifetime_ps": 8.2, "percent_of_heat": 1.1}, {"branch": 11, "at": "q = (1/17, 2/17, 1)", "equivalent_wavevectors": 12, "frequency_cm-1": 62, "speed_km_per_s": 3.1, "lifetime_ps": 5.2, "percent_of_heat": 1.1}, {"branch": 12, "at": "q = (1/17, 1/17, 1)", "equivalent_wavevectors": 12, "frequency_cm-1": 58, "speed_km_per_s": 3.2, "lifetime_ps": 4.8, "percent_of_heat": 1.0}], "heat_capacity_weighted_anharmonic_linewidth_percent_of_frequency": 6.3, "that_linewidth_without_four_phonon_scattering_percent": 3.4, "cubic_forces_at_classical_thermal_displacements_percent_of_harmonic": 28, "four_phonon_percent_of_heat_carrying_phonons_scattering": 42, "tunnelling_percent_of_conductivity": 11}, "ground_state": {"method": "r²SCAN+rVV10", "program": "dft", "energy_above_hull_meV_per_atom": 10, "magnetic_order": "none"}, "notes_on_the_results": {"notes": ["In r²SCAN+rVV10 the crystal has no gap, or one of under 0.1 eV. Heat that electrons carry, which is most of a good metal's, is left out, and so is their scattering of phonons. In our test, InAs, InSb and black phosphorus, whose calculated gaps are under 0.1 eV, came within 13% of their measured conductivities. Cu, TiC and θ-TaN came within 15% of the lattice's part in published calculations that have that scattering, but W was 4 times as high. Al was about 2 to 3.5 times as high as published even without it. TiN, HfN, TaC and NbC, which were checked for their high values, were 4 to 9 times as high as published lattice parts.", "The conductivity would be 94% higher without four-phonon scattering, and 1% lower in the relaxation-time approximation. The rise without four-phonon scattering is more than those collisions' share suggests, partly since it rests on modes with little other scattering, which are sampled coarsely.", "Our own correction for the longest sound waves, which phono3py's mesh samples poorly, gives 5% of the conductivity.", "Tunnelling isn't calculated again for the mean values without four-phonon scattering, with one isotope of each element and in grains, but is held at 0.14 W/(m K).", "By the fitted force constants, the lowest optical mode at Γ is 20 cm⁻¹, moving the atoms mostly perpendicular to c, with 62% of its kinetic energy on Hg, 17% on In, 11% on Se and 10% on As; and the lowest mode of the waves that double the cell, at q = (0, 0, 3/2), is 15 cm⁻¹, moving the atoms mostly perpendicular to c, with 64% of its kinetic energy on Hg, 17% on Se and 11% on In. Under 40 cm⁻¹ the fit can be off by tens of cm⁻¹, and can hide a weak instability.", "At 600 K its phonons are strongly damped. Heat then also shifts their frequencies, which is left out, and can change the value by a third or more.", "A separate calculation of its harmonic spectrum, by frozen waves, found no imaginary mode at its own wavevectors.", "The remaining notes are on the crystal's structure and ground state.", "The ground state's bands, in r²SCAN+rVV10, touch or overlap only slightly, and that functional can close a real gap."]}, "run_times": {"this_property": ["Drawing of randomly displaced supercells: 1 s on 4 vCPUs (AMD EPYC).", "r²SCAN+rVV10 single point, 146 runs: from 23 s (30 atoms, 36 k-points) to 2.6 min (50 atoms, 24 k-points) on 16 vCPUs, summing to 2.1 h.", "phono3py and FourPhonon, phonon Boltzmann transport with three-phonon scattering and randomly sampled four-phonon processes, after a fit of force constants to given forces (10 atoms, 867 three-phonon q-points): 2.7 min on 16 vCPUs (Intel Xeon).", "Together these used 34 vCPU-hours."]}}